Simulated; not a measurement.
{"formula": "CaMg10Ag2", "space_group": "Fmmm", "property": "orbital make-up of the electronic states", "method": {"name": "r²SCAN, with Löwdin's projections of the states", "program": "our DFT code", "known_error": "In our tests on 61 crystals, our DFT code and VASP agreed within 0.05 eV on a centre and 1 point on a share nine times in ten, but another choice of orbitals often changes a share by 10 to 60% of itself, and typically moves a centre by 0.1 eV, or by 0.3 for an early metal's d and 0.7 for a metal's p."}, "notes": ["Our DFT code projects the states on free atoms' orbitals, made orthogonal by Löwdin's method, and our own script averages over energy, so counts and shares are approximate.", "A shell's centre is the mean energy of the middle 80% of its filled states, over all its element's atoms, and its marks are the means around their 10% and 90% points. Its count includes its share of the bonds, so a formally empty shell has one too.", "Energies are from the Fermi level, and states are counted down to −12 eV. A shell may have gaps between its marks, so its centre is a mean and needn't be a level. Weight in a distant band can pull a mark far out, and the centre too.", "Densities of states are of both spins, and are converged to about 5%, except beside narrow peaks and in dips. Those at the Fermi level are averaged over about 0.1 eV, so beside a steep edge they take in its tail.", "The empty d shell of Ca is projected on for the shares, and not for the counts.", "The d shell of Ca is wide enough to take in part of the neighbours' states, so its weight at the Fermi level can be too high."], "caution": "Some of these results are doubtful; see the notes after them.", "structure": {"cell": {"a": 5.785, "b": 14.231, "c": 14.293}, "sites": [["Ca", "4a", 0, 0, 0], ["Mg", "8d", 0.25, 0, 0.25], ["Mg", "16m", 0, 0.1118, 0.3961], ["Mg", "16m", 0, 0.1802, 0.1674], ["Ag", "8e", 0.25, 0.25, 0]], "relaxed_in": "r²SCAN", "starting_structure": "a calculated one from the Alexandria database"}, "values": {"filled_shells": {"Ag 4d": {"electrons_per_atom": 9.9, "centre_eV": -5.3, "lower_mark_eV": -5.9, "upper_mark_eV": -4.6}}, "states_at_the_fermi_level_per_eV_per_atom": 0.54, "mean_states_per_eV_per_atom_in_ranges_from_the_fermi_level": {"−1.5 to 0 eV": 0.41, "−0.3 to 0 eV": 0.44, "0 to 0.3 eV": 0.46, "0 to 1.5 eV": 0.36}, "shares_at_the_fermi_level_percent": {"Ca 3d": 18, "Ag 4d": 1, "the rest": 81}, "states_at_the_fermi_level_per_eV_per_atom_of_its_element": {"Ca 3d": 1.26, "Ag 4d": 0.043}}, "ground_state": {"method": "r²SCAN", "program": "our DFT code", "energy_above_hull_meV_per_atom": 28, "magnetic_order": "none"}, "notes_on_the_results": {"notes": ["Within 1.5 eV of the Fermi level the density of states, per eV and atom and averaged over about 0.1 eV, is highest (0.54) at the Fermi level. Within 1.5 eV of the Fermi level it is lowest (0.31) at +1.05 eV.", "The rest of the states lies in shells that aren't named, such as most elements' outer s, or in no orbital, as between the atoms. At the Fermi level it is so large that the named shells are a poor description. Most metals' empty p shells aren't projected on, so their neighbours' counts and shares take in part of that weight."]}, "run_times": {"this_property": ["Our DFT code, r²SCAN single point with density of states, 2 runs (13 atoms, 7×7×7 k-mesh, 13×13×13 k-mesh for the density of states): 44 to 45 s each on 16 vCPUs (AMD EPYC).", "Of these, the runs added for the analysis of the shells (methods run: r²SCAN) used 12 vCPU-minutes.", "Of these, the runs added for the analysis of the Fermi level (methods run: r²SCAN) used 12 vCPU-minutes.", "A calculation may also rest on runs that weren't added for it."]}}